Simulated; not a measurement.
{"formula": "InTe", "space_group": "P-6m2", "property": "piezoelectric response", "method": {"name": "r²SCAN+rVV10, from the Berry phases and stresses of strained cells, the Born charges and the vibrations at Γ, at 0 K, with the response to a field in r²SCAN", "program": "dft", "known_error": "In our tests of r²SCAN on three crystals like wurtzite, d₃₃ was 2 to 20% from the measured one, and a soft crystal's coefficients, or those whose electrons' and atoms' parts largely cancel, can be much further off."}, "notes": ["The coefficients are the independent ones of one domain, in Voigt's notation, with x along a and y in the plane of a and b. e is for a held strain, and d for a free crystal. Both change sign in the inverted crystal.", "The values leave out spin–orbit coupling.", "The remaining notes are on the crystal's structure and ground state.", "Without spin–orbit coupling, a narrow gap in r²SCAN+rVV10 of a compound of Sb, Te, Hg or Tl can be too wide as well as too narrow."], "caution": "Some of these results are doubtful; see the notes after them.", "structure": {"cell": {"a": 4.312, "c": 17.774}, "sites": [["In", "2g", 0, 0, 0.0782], ["In", "2h", "1/3", "2/3", 0.4218], ["Te", "2g", 0, 0, 0.3443], ["Te", "2i", "2/3", "1/3", 0.1558]], "relaxed_in": "r²SCAN+rVV10", "starting_structure": "a guess, made by putting other elements into another crystal's structure, and relaxing or resizing it with learned potentials"}, "values": {"largest_longitudinal_e_C_per_m2": 0.01, "largest_longitudinal_d_pC_per_N": 0.2, "largest_shear_d_pC_per_N": 0.5, "size_of_hydrostatic_d_pC_per_N": 0.0, "largest_longitudinal_g_mV_m_per_N": 2.4, "largest_thickness_coupling_k2_percent": 0.0, "largest_shear_thickness_coupling_k2_percent": 0.0, "largest_clamped_film_e31f_C_per_m2": 0.01, "largest_harvesting_figure_GPa": 0.0, "e_C_per_m2": {"e22": 0.01}, "d_pC_per_N": {"d22": 0.2}, "elastic_constants_GPa": {"C11": 56.6, "C12": 18.8, "C13": 10.7, "C33": 27.5, "C44": 9.4}}, "ground_state": {"method": "r²SCAN+rVV10", "program": "dft", "energy_above_hull_meV_per_atom": 0, "magnetic_order": "none"}, "notes_on_the_results": {"notes": ["The longitudinal e is largest in size along the lattice's [1 −1 0], at +0.01 C/m². Of that, +0.50 comes from the electrons with the atoms held, and −0.49 from the atoms' shifts, to which the vibration at 144 cm⁻¹ (53% In and 47% Te, by kinetic energy) gives −0.41.", "A plate's most nearly longitudinal thickness vibration has a coupling k² of under 0.1%, however the plate is cut. A shear thickness vibration's k² is under 0.1% in any cut.", "In a film that its substrate holds in the plane, the transverse coefficient e₃₁,f, which is the charge on its faces for a stretch in the plane, is up to 0.01 C/m² in size, with the film's normal along the lattice's [1 −1 0]. The harvesting figure e₃₁,f²/ε is under 0.1 GPa.", "In size, the largest longitudinal d is 0.2 pC/N, along the lattice's [1 −1 0]. The largest voltage coefficient g of a plate with electrodes on its faces, which is d over the free crystal's permittivity, both along its normal, is 2.4 mV m/N, along the lattice's [1 −1 0]. The largest shear coefficient of any cut is 0.5 pC/N in size, with the field along a, and the shear in a plane that contains the field. The crystal isn't polar, so an equal pressure on all sides gives no polarisation.", "No total e here reaches 0.1 C/m², and two programs' values can differ by 0.02 C/m², so e and the figures that follow from it are rough.", "The lowest vibration at Γ, at 17 cm⁻¹, is too near zero to tell whether the crystal would distort."]}, "run_times": {"this_property": ["r²SCAN+rVV10 finite-difference Γ-point phonons with their ground state (8 atoms, 243 k-points): 58 s on 16 vCPUs (Intel Xeon).", "r²SCAN DFPT permittivity and Born charges with their ground state (8 atoms, 243 k-points, further k-points of its own for the field's response): 46 s on 16 vCPUs (AMD EPYC).", "r²SCAN+rVV10 single point with Berry-phase polarisation, 3 runs (8 atoms, 363 k-points): 25 to 26 s each on 4 vCPUs (Intel Xeon), summing to 77 s.", "r²SCAN+rVV10 single point with Berry-phase polarisation, 2 runs (8 atoms, 363 k-points): 17 to 27 s each on 16 vCPUs.", "Together these used 45 vCPU-minutes."]}}